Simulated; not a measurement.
{"formula": "FeRu4Ir4", "space_group": "I4/mmm", "property": "plasma frequency and Fermi velocity", "method": {"name": "r²SCAN", "program": "The DFT code and BoltzTraP2 26.3.1", "known_error": "In our tests on 28 metals, its plasma frequencies missed the measured ones by 13% in the median and were mostly too high, most of all in the magnets Fe and FeSn, at 1.7 and 2.6 times the measured."}, "notes": ["BoltzTraP2 interpolated the bands from 7650 irreducible k-points. The sums over the Fermi surface are at 300 K, without spin–orbit coupling. The plasma frequency is Drude's, unscreened. All electrons are taken to have one mean free path λ, which isn't calculated. Correlations that make electrons heavier are left out.", "These are the figures of the magnetic order that is given, and can change much with that order.", "The remaining notes are on the crystal's structure and ground state.", "r²SCAN puts the magnetic metals Cr, Fe and Co too low in energy beside many of their compounds, so one that has been made can seem unstable, most of all where that element is among its competing phases.", "r²SCAN can give a metal moments that are too large, or that the real one lacks, and can choose the wrong order."], "values": {"plasma_frequency_eV": 5.07, "rms_fermi_velocity_1e5_m_per_s": 3.81, "resistivity_times_mean_free_path_1e-16_ohm_m2": 8.23, "lowest_plasma_frequency_eV": 4.81, "highest_plasma_frequency_eV": 5.56, "resistivity_times_mean_free_path_along_best_axis_1e-16_ohm_m2": 6.89, "resistivity_times_mean_free_path_along_worst_axis_1e-16_ohm_m2": 9.12, "spin_polarisation_of_current_percent": -6}, "structure": {"cell": {"a": 8.064, "c": 3.795}, "sites": [["Fe", "2a", 0, 0, 0], ["Ru", "8i", 0.338, 0, 0], ["Ir", "8h", 0.3324, 0.3324, 0]], "relaxed_in": "r²SCAN", "starting_structure": "a calculated one from the Alexandria database"}, "ground_state": {"method": "r²SCAN", "program": "dft", "energy_above_hull_meV_per_atom": 83, "magnetic_order": "ferromagnetic"}, "notes_on_the_results": {"notes": ["The plasma frequency is 4.81 eV in the ab plane and 5.56 along c, with a root mean square of 5.07.", "The resistivity times λ is 9.12 × 10⁻¹⁶ Ω m² in the ab plane and 6.89 along c, with a harmonic mean of 8.23.", "The mean plasma frequency is 3.47 eV for the majority spin and 3.70 eV for the minority spin, which add in squares. In these sums the two spins have 0.37 and 0.56 states per eV and atom, with root-mean-square velocities of 4.13 and 3.58 × 10⁵ m/s. With one relaxation time, the current's spin polarisation is 6%, in favour of the minority spin."]}, "run_times": {"this_property": ["r²SCAN single point with band energies, 31 runs (9 atoms, 648 k-points, spin-polarised): from 15 s (bands at 78 k-points) to 67 s (bands at 510 k-points) on 16 vCPUs, summing to 12 min.", "BoltzTraP2, band interpolation and Boltzmann transport, 5 runs (9 atoms): from 10 s (19 bands, 78 irreducible k-points) to 87 s (20 bands, 2,730 irreducible k-points) on 4 vCPUs (AMD EPYC), summing to 2.4 min.", "BoltzTraP2, band interpolation and Boltzmann transport (9 atoms, 20 bands, 7,650 irreducible k-points): 5.3 min on 32 vCPUs (AMD EPYC).", "Together these used 6.3 vCPU-hours."]}}